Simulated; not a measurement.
{"formula": "KMgMnBr6", "space_group": "P-31c", "property": "magnetic ground state among collinear orders", "method": {"name": "r²SCAN+U+rVV10 (U = 1.7 eV on Mn)", "program": "dft", "known_error": "On oxides and halides with a U in our tests, it told rightly whether a magnet has a net moment or is an antiferromagnet in 158 of 184, missed measured ordered moments by 0.3 μB on average, and gave an order to 10 of 11 that really have none. Its competing phases and elements may have used any of our builds. Put on one zero, their energies agreed within 0.13 meV per atom in nine of ten, but about one magnetic run in fifty ended in another state."}, "notes": ["The moments are spins alone, and a site's is that within a sphere whose radius is about 0.4 of its atom's shortest bond.", "The polarisation is averaged over about 0.1 eV."], "caution": "Some of these results are doubtful; see the notes after them.", "values": {"magnetic_order": "ferromagnetic", "kind_of_order_is_decided_in_this_method": false, "net_moment_μB_per_formula_unit": 4.0, "magnetisation_T": 0.17, "site_moments_μB": {"Mn": 4.18, "Br": -0.06}, "spin_polarisation_at_fermi_level_percent": 100, "whole_band_gap_of_the_insulating_spin_eV": 4.09, "list_of_orders": [{"order": "parallel spins", "energy_meV_per_magnetic_atom": 0}, {"order": "spins opposed in none of the Mn–Mn pairs at 6.77 Å and half at 8.02 Å", "energy_meV_per_magnetic_atom": 0.3}, {"order": "spins opposed in none of the Mn–Mn pairs at 6.77 Å and all at 8.02 Å", "energy_meV_per_magnetic_atom": 0.7}, {"order": "spins opposed in 2/3 of the Mn–Mn pairs at 6.77 Å and 2/3 at 8.02 Å", "energy_meV_per_magnetic_atom": 30}]}, "structure": {"cell": {"a": 6.771, "c": 14.011}, "sites": [["K", "2b", 0, 0, 0], ["Mg", "2c", "1/3", "2/3", 0.25], ["Mn", "2d", "2/3", "1/3", 0.25], ["Br", "12i", 0.0066, 0.3776, 0.6413]], "relaxed_in": "r²SCAN+U+rVV10 (U = 1.7 eV on Mn)", "starting_structure": "a calculated one from the Alexandria database"}, "ground_state": {"method": "r²SCAN+U+rVV10", "program": "dft", "energy_above_hull_meV_per_atom": 77}, "notes_on_the_results": {"notes": ["By their coarse meshes of k-points, the list's energies can be several meV off.", "The magnetic order is undecided, since the lowest states are too close to rank with confidence. One of them has opposed spins and no net moment, and the values are for another.", "This is the lowest state found from eight collinear starts. The list's distances and energies, per Mn, are from rougher runs with fewer k-points, on the structure relaxed from parallel spins. With the full k-points, and relaxed only where that promised a gain, the best other state lies 0.4 meV per Mn higher. The list leaves out further states, from +30 up.", "The Mn ions lie on a symmetry axis and, by a rough count from the net moment, may have their d level partly filled. Uniform strains that split it led to no clearly lower state, but no run started from a Jahn–Teller distortion that alternates from ion to ion. So r²SCAN+U+rVV10 could have missed a gap that needs such a distortion, or an order of the orbitals or charges.", "The electrons with a U may settle in several states, and this is the lowest that a search found in this cell.", "It is a half-metal, with its gap in the minority spin.", "The crystal comes out as a metal with its U, which suits insulators: a U favours moments, and an order of charges or orbitals that would open a gap can be missed."]}}